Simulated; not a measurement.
{"formula": "HgCdS2", "space_group": "P-4m2", "property": "Seebeck coefficient against doping and temperature", "of": {"carriers": "holes"}, "method": {"name": "Boltzmann equation at a constant relaxation time, on r²SCAN's bands with spin–orbit coupling and without rVV10", "program": "The DFT code and BoltzTraP2 26.3.1", "known_error": "In our tests on 18 doped crystals with gaps under 1 eV in r²SCAN, it missed 76 measured coefficients by 24 μV/K in the median, and nine in ten by under 100."}, "notes": ["BoltzTraP2 interpolated the bands from 229 k-points that symmetry leaves distinct, and misses further points near the edges by about 1 meV.", "Each mass is that of one parabolic band with as many holes and the same conductivity or Seebeck coefficient. Those are of the holes alone, and count the undoped crystal's own among them.", "The values without an axis are for grains of all orientations side by side.", "While one sign of carrier conducts, the coefficient depends on how the relaxation time changes with energy, and not on its length. The second set of values has scattering in proportion to the density of states, which in doped crystals missed measurements by more, nearly always falling short, and sometimes had the wrong sign.", "Doping only moves the Fermi level in the static crystal's bands, which is crude at 10²¹ per cm³. Phonon drag and polarons are left out, and whether the crystal can be so doped or so heated isn't calculated.", "The remaining notes are on the crystal's structure and ground state.", "Without spin–orbit coupling, a narrow gap in r²SCAN+rVV10 of a compound of Sb, Te, Hg or Tl can be too wide as well as too narrow."], "caution": "Some of these results are doubtful; see the notes after them.", "values": {"net_doping_per_cm3": [1e+18, 1e+19, 1e+20, 1e+21], "seebeck_coefficient_microvolt_per_K": {"300 K": [583, 386, 200, 61], "600 K": [656, 479, 284, 113], "900 K": [-10, 498, 335, 153]}, "seebeck_coefficient_with_scattering_by_density_of_states_microvolt_per_K": {"300 K": [496, 304, 147, 39], "600 K": [-156, 401, 230, 77], "900 K": [-357, -253, 256, 109]}, "seebeck_coefficient_by_axis_microvolt_per_K": {"a": {"300 K": [582, 386, 200, 62], "600 K": [656, 479, 284, 114], "900 K": [-9, 499, 336, 154]}, "c": {"300 K": [585, 388, 200, 60], "600 K": [656, 478, 283, 112], "900 K": [-12, 497, 333, 150]}}, "conductivity_over_relaxation_time_1e18_per_ohm_m_s": {"300 K": [0.032, 0.32, 3.2, 33], "600 K": [0.033, 0.32, 3.3, 32], "900 K": [0.11, 0.33, 3.2, 31]}, "conductivity_over_relaxation_time_by_axis_1e18_per_ohm_m_s": {"a": {"300 K": [0.032, 0.32, 3.3, 33], "600 K": [0.033, 0.33, 3.3, 32], "900 K": [0.11, 0.34, 3.2, 32]}, "c": {"300 K": [0.031, 0.31, 3.2, 32], "600 K": [0.032, 0.32, 3.2, 31], "900 K": [0.11, 0.32, 3.1, 31]}}, "undoped_seebeck_coefficient_microvolt_per_K": {"600 K": -377, "900 K": -232}, "undoped_seebeck_coefficient_with_scattering_by_density_of_states_microvolt_per_K": {"600 K": -479, "900 K": -304}, "undoped_seebeck_coefficient_by_axis_microvolt_per_K": {"a": {"600 K": -377, "900 K": -232}, "c": {"600 K": -376, "900 K": -233}}, "undoped_conductivity_over_relaxation_time_1e18_per_ohm_m_s": {"600 K": 0.012, "900 K": 0.16}, "undoped_conductivity_over_relaxation_time_by_axis_1e18_per_ohm_m_s": {"a": {"600 K": 0.012, "900 K": 0.16}, "c": {"600 K": 0.012, "900 K": 0.16}}, "undoped_carriers_of_each_sign_per_cm3": {"600 K": 4.2e+16, "900 K": 6.5e+17}, "fermi_level_below_the_valence_band_top_eV": {"300 K": [-0.1, -0.04, 0.04, 0.19], "600 K": [-0.26, -0.14, -0.01, 0.18], "900 K": [-0.43, -0.27, -0.08, 0.15]}, "conductivity_mass_in_electron_masses": {"300 K": [0.88, 0.88, 0.87, 0.87], "600 K": [0.87, 0.87, 0.87, 0.88], "900 K": [0.88, 0.88, 0.88, 0.9]}, "seebeck_mass_in_electron_masses": {"300 K": [2.0, 2.0, 2.1, 2.1], "600 K": [2.1, 2.1, 2.1, 2.1], "900 K": [2.1, 2.1, 2.1, 2.1]}, "highest_power_factor_over_relaxation_time_1e10_W_per_m_K2_s": {"300 K": 15, "600 K": 42, "900 K": 74}, "doping_at_that_power_factor_per_cm3": {"300 K": 3e+20, "600 K": 8e+20, "900 K": 1e+21}, "seebeck_coefficient_at_that_power_factor_microvolt_per_K": {"300 K": 127, "600 K": 130, "900 K": 153}, "gap_of_these_bands_eV": 0.63}, "structure": {"cell": {"a": 4.16, "c": 5.85}, "sites": [["Hg", "1a", 0, 0, 0], ["Cd", "1c", 0.5, 0.5, 0.5], ["S", "2g", 0, 0.5, 0.2533]], "relaxed_in": "r²SCAN+rVV10", "starting_structure": "a calculated one from the Open Quantum Materials Database"}, "ground_state": {"method": "r²SCAN+rVV10", "program": "dft", "energy_above_hull_meV_per_atom": 26, "magnetic_order": "none"}, "notes_on_the_results": {"notes": ["The undoped crystal's own electrons and holes change the coefficient by 10 μV/K or more up to 10¹⁸ per cm³ at 600 K and up to 10¹⁹ at 900 K, and the second set's often at heavier doping and lower temperature too. Those values, of which some even have their sign reversed, hang on the gap, and on giving electrons and holes the same relaxation time. r²SCAN usually makes a gap too narrow. HSE06 gives these bands a gap of 1.22 eV.", "The bands have a gap of 0.63 eV, against a gap of 0.65 eV without spin–orbit coupling.", "Within 0.3 eV of their top, the valence bands have maxima at Γ (one valley) and at Γ (one valley, shared by 2 bands, 0.03 eV lower).", "The undoped values hang on the gap, and the coefficient above all on the assumption that electrons and holes have the same relaxation time. At 600 K they hold only for a perfect crystal, since a real one's defects can outnumber so few carriers. At 300 K the gap is too wide for the sums to give them.", "The highest power factor is sought among the dopings of 10¹⁷ to 10²¹ per cm³ that give the coefficient the carriers' own sign, and leave the Fermi level within 0.5 eV of the gap. At 900 K it is still rising at one of those limits."]}, "run_times": {"this_property": ["r²SCAN single point, 2 runs (4 atoms): 6 s (96 k-points) and 8 s (392 k-points) on 4 vCPUs (AMD EPYC).", "r²SCAN single point with band energies, 2 runs (4 atoms, 216 k-points): 9 s (bands at 3 k-points) and 10 s (bands at 138 k-points) on 4 vCPUs (Intel Xeon).", "r²SCAN+SOC single point with band energies, 2 runs (4 atoms, 245 k-points): 31 s (bands at 16 k-points) and 47 s (bands at 50 k-points) on 4 vCPUs (Intel Xeon).", "r²SCAN+SOC single point with band energies, 2 runs (4 atoms, 245 k-points): 11 s (bands at 102 k-points) and 15 s (bands at 85 k-points) on 16 vCPUs (Intel Xeon).", "BoltzTraP2, band interpolation and Boltzmann transport (4 atoms, 10 bands, 229 irreducible k-points): 17 s on 4 vCPUs (AMD EPYC).", "BoltzTraP2, band interpolation and search for valleys (4 atoms, 10 bands, 229 irreducible k-points): 17 s on 4 vCPUs (AMD EPYC).", "Together these used 17 vCPU-minutes."]}}